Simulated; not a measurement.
{"material": "amorphous La₆₈Al₂₁Si₁₁ oxide", "family": "amorphous high-κ oxides", "design": {"base": "La", "second": "Si", "second_percent": 11, "third": "Al", "third_percent": 21, "fourth": null, "fourth_percent": 0, "nitrogen": 0}, "nominal_atomic_percent": {"Al": 8.22, "La": 26.61, "O": 60.86, "Si": 4.31}, "method": "One cell of this glass, which learned potentials quenched from the melt and DFT then relaxed. One cell's values scatter about the glass's. Springs kept the hot anions from pairing. So fast a quench leaves more disorder than a real glass has, and the composition may really crystallise or unmix. VASP then calculated the cells in r²SCAN+rVV10 at one k-point, without spin. A cell counts as relaxed if no force is over 0.15 eV/Å. A learned potential proposes how the ions follow a strain or a field, and directions in which it slides are pinned. That can leave one cell's modulus a fifth too high. The moduli are Voigt's averages, an upper bound. Neighbours are counted within 1.32 times the cation's usual distance to its three nearest anions, and their means are over the cations. The mean bond length averages each kind of bond's median. The formation energy is from the elements' crystals and molecules, whose runs had their own cutoff and k-meshes, with no correction. The electrons' responses are plain r²SCAN's. The spectrum is of independent electrons on a finer mesh, with the empty bands raised by HSE06's shift. Tauc's line is fitted where α is 30,000 to 200,000 per cm, and no gap is given where it ends well below the cells' lowest transitions. The index is at 633 nm, from ε∞ in a finite field, with that spectrum's dispersion.", "check_against_measurements": {"summary": "Against measurements on dense films and bulk glasses of oxides and oxynitrides, this method's mean error, and its root-mean-square error in a change, were: density 1% low and 5% (45 cases); Young's modulus 18% low and 21% (29 cases); index 1% high and 3% (34 cases); dielectric constant κ 3% low and 37% (76 cases); Tauc gap 13% low and 23% (31 cases, and 1 with no value). Over amorphous materials of all sorts, they were 1% high and 2% for 50 bond lengths, and 1% high and 13% for 53 coordination numbers. No formation energy or thermal conductivity was compared.", "properties": {"density": {"bar": "met", "least_change_taken_as_resolved": "12%"}, "Young's modulus": {"bar": "missed, with an error in a change of 21% (23% among films), against a bar of 11% and 64% for predicting no change", "least_change_taken_as_resolved": "26%"}, "refractive index": {"bar": "missed, with an error in a change of 4.1% among films, against a bar of 3.5% and 19% for predicting no change", "least_change_taken_as_resolved": "7%"}, "dielectric constant κ": {"bar": "missed, with an error in a change of 37% (45% among films), against a bar of 15% and 90% for predicting no change", "least_change_taken_as_resolved": "57%"}, "Tauc gap": {"bar": "missed, with an error in a change of 23%, against a bar of 9% and 39% for predicting no change", "least_change_taken_as_resolved": "26%"}, "mean bond length": {"bar": "missed, with an error in a change of 2.7% among films, against a bar of 2% and 22% for predicting no change", "least_change_taken_as_resolved": "4%"}, "mean coordination number": {"bar": "missed, with an error in a change of 13% (15% among films), against a bar of 10% and 69% for predicting no change", "least_change_taken_as_resolved": "17%"}}}, "known_limit": "In the comparison with measurements, five of nine films with much La or Zr had a calculated κ of 1.6 to 1.8 times the measured one, though two of LaLuO₃ had a third too little. So a rise in κ that comes from adding either may not be real.", "atoms_in_the_cell": {"Al": 8, "La": 26, "O": 59, "Si": 4}, "density_g_per_cm3": 5.376, "youngs_modulus_gpa": 70.633, "mean_coordination": 5.816, "mean_bond_length_angstrom": 2.309, "formation_energy_ev_per_atom": -3.536, "static_dielectric_constant": 19.66, "refractive_index": 1.943, "tauc_gap_ev": 5.272, "bulk_modulus_gpa": 72.972, "shear_modulus_gpa": 26.382, "electronic_dielectric_constant": 3.677, "hse06_gap_between_levels_at_gamma_ev": 5.058, "failures": [], "structure_from_the_learned_potential": {"cubic_cell_side_angstrom": 11.463, "positions_angstrom": {"Al": [[9.915, 8.36, 1.674], [4.231, 8.61, 4.731], [0.555, 10.524, 8.592], [0.937, 6.048, 9.06], [7.453, 5.637, 5.538], [2.567, 0.053, 4.177], [11.147, 6.168, 3.647], [3.091, 11.402, 10.396]], "La": [[10.631, 7.839, 6.853], [8.483, 4.06, 2.631], [2.866, 8.169, 10.185], [6.298, 3.484, 7.753], [5.164, 6.059, 2.86], [3.223, 3.089, 9.866], [6.102, 0.308, 10.358], [10.424, 3.792, 6.441], [3.726, 6.27, 7.211], [4.855, 9.658, 1.634], [2.871, 2.763, 5.99], [10.845, 11.214, 11.446], [5.884, 5.346, 10.824], [6.794, 7.896, 7.954], [4.668, 11.163, 7.012], [1.347, 5.842, 0.719], [7.917, 0.278, 2.06], [1.282, 8.789, 2.947], [8.711, 11.221, 8.097], [7.478, 1.668, 5.05], [0.301, 2.326, 3.129], [7.845, 8.957, 4.512], [9.437, 6.364, 10.034], [4.472, 2.368, 1.876], [11.12, 11.46, 5.666], [8.575, 2.919, 10.398]], "O": [[8.396, 7.06, 5.933], [0.46, 0.714, 8.001], [1.413, 5.811, 3.221], [2.69, 0.327, 5.887], [9.269, 9.937, 6.105], [0.515, 2.352, 5.35], [10.847, 4.333, 11.022], [1.858, 7.275, 8.188], [4.642, 7.04, 9.181], [2.227, 5.251, 10.034], [6.756, 2.544, 2.867], [7.109, 7.383, 10.213], [6.073, 7.408, 1.058], [6.549, 10.301, 8.347], [8.536, 0.561, 11.191], [7.381, 1.597, 8.753], [9.36, 1.336, 6.376], [6.031, 5.824, 6.575], [9.461, 1.732, 3.4], [0.529, 9.724, 7.078], [0.346, 7.018, 10.463], [8.779, 7.856, 0.478], [2.76, 7.926, 1.225], [3.882, 0.672, 8.987], [5.681, 0.401, 1.301], [10.492, 4.608, 4.017], [3.183, 1.232, 0.091], [8.083, 4.004, 5.857], [5.537, 3.02, 10.269], [3.625, 4.528, 4.088], [10.962, 5.656, 8.114], [0.702, 2.007, 10.321], [5.349, 1.793, 6.214], [10.481, 10.442, 9.446], [6.896, 9.728, 0.292], [11.319, 7.649, 4.545], [4.424, 4.684, 1.111], [7.737, 4.768, 9.162], [10.59, 2.071, 0.889], [11.302, 9.355, 1.227], [2.914, 1.61, 3.465], [7.834, 4.571, 0.515], [1.656, 10.461, 9.96], [6.947, 11.059, 4.111], [9.038, 8.01, 8.501], [9.014, 9.496, 2.661], [3.238, 7.102, 4.552], [5.539, 8.328, 3.625], [7.207, 5.675, 3.778], [4.161, 10.07, 10.858], [1.809, 5.174, 5.824], [4.706, 8.782, 6.376], [10.695, 6.81, 2.073], [10.245, 2.642, 8.656], [4.018, 3.967, 7.775], [0.922, 11.156, 3.591], [3.368, 9.928, 3.841], [1.383, 3.132, 8.046], [1.362, 3.427, 1.059]], "Si": [[2.474, 5.61, 4.439], [0.148, 3.024, 0.07], [0.304, 2.154, 8.697], [7.216, 8.164, 0.155]]}}, "structure_relaxed_by_dft": {"cubic_cell_side_angstrom": 11.468, "positions_angstrom": {"Al": [[9.8, 8.177, 1.854], [4.319, 8.67, 4.725], [0.511, 10.528, 8.723], [0.958, 5.923, 9.176], [7.46, 5.719, 5.547], [2.659, 0.073, 4.153], [11.01, 6.164, 3.716], [3.088, 11.385, 10.335]], "La": [[10.713, 7.831, 6.929], [8.632, 4.271, 2.4], [2.81, 8.196, 10.253], [6.267, 3.631, 7.691], [5.244, 6.099, 2.876], [3.247, 2.996, 9.624], [6.075, 0.24, 10.297], [10.501, 3.773, 6.448], [3.659, 6.389, 7.211], [4.868, 9.597, 1.608], [2.912, 2.835, 5.816], [10.312, 10.656, 0.152], [5.786, 5.483, 10.758], [6.865, 7.943, 7.945], [4.868, 11.283, 6.855], [1.879, 5.579, 0.804], [7.738, 0.443, 2.091], [1.377, 8.755, 3.048], [8.798, 0.013, 7.977], [7.495, 1.994, 4.919], [0.198, 2.229, 3.149], [7.958, 9.131, 4.58], [9.423, 6.294, 10.091], [4.398, 2.398, 1.749], [11.353, 11.423, 5.777], [8.38, 2.97, 10.364]], "O": [[8.382, 7.162, 5.917], [0.399, 0.698, 8.1], [1.292, 6.037, 3.184], [2.794, 0.377, 5.865], [9.425, 9.968, 6.177], [0.607, 2.287, 5.326], [10.367, 3.504, 0.227], [1.748, 7.267, 8.338], [4.603, 7.124, 9.178], [2.368, 5.132, 9.969], [6.682, 2.648, 2.668], [7.116, 7.455, 10.203], [6.215, 7.472, 1.097], [6.686, 10.335, 8.272], [8.358, 0.738, 11.269], [7.264, 1.628, 8.63], [9.451, 1.459, 6.191], [5.979, 5.942, 6.509], [9.356, 1.962, 3.094], [0.63, 9.706, 7.215], [0.372, 6.588, 10.729], [8.905, 8.073, 0.35], [2.956, 7.92, 1.276], [3.905, 0.564, 8.875], [5.558, 0.365, 1.344], [10.566, 4.536, 4.133], [3.307, 1.29, 11.378], [8.1, 4.125, 6.011], [5.532, 3.148, 10.233], [3.492, 4.649, 3.928], [10.979, 5.569, 8.225], [0.847, 2.22, 10.241], [5.38, 1.994, 6.078], [10.392, 10.411, 9.454], [6.932, 9.808, 0.22], [11.218, 7.711, 4.524], [4.216, 4.887, 1.043], [7.67, 4.894, 9.098], [11.354, 1.108, 0.922], [11.335, 8.912, 1.406], [2.98, 1.622, 3.421], [7.762, 4.823, 0.393], [1.65, 10.411, 10.032], [7.004, 11.23, 4.388], [9.133, 7.868, 8.541], [8.958, 9.58, 2.56], [3.226, 7.218, 4.529], [5.65, 8.336, 3.664], [7.199, 5.559, 3.806], [4.165, 10.07, 10.843], [1.756, 5.319, 5.777], [4.752, 8.876, 6.377], [9.954, 6.524, 2.372], [10.168, 2.586, 8.727], [3.973, 4.073, 7.613], [0.993, 11.098, 3.7], [3.496, 9.984, 3.81], [1.26, 3.135, 7.885], [1.339, 3.296, 1.164]], "Si": [[2.4, 5.755, 4.38], [0.205, 2.549, 0.24], [0.258, 2.188, 8.711], [7.29, 8.244, 0.124]]}}, "run_times": ["melt and quench on the learned potential PET-MAD-S 1.6 (with VASP's single points, to correct its pressure), 6 runs (97 to 100 atoms): 3,851 to 13,198 s each on 4 vCPUs (AMD EPYC, Intel Xeon).", "r²SCAN+rVV10 relaxation in VASP, 6 runs (97 to 100 atoms): 477 to 3,428 s each on 16 vCPUs (AMD EPYC, Intel Xeon).", "r²SCAN response to a field in VASP, 4 runs (97 to 100 atoms): 2,105 to 3,480 s each on 16 vCPUs (AMD EPYC, Intel Xeon).", "r²SCAN+rVV10 force constants in VASP, 4 runs (97 to 100 atoms): 1,019 to 1,586 s each on 16 vCPUs (AMD EPYC).", "r²SCAN+rVV10 elastic constants in VASP, 6 runs (97 to 100 atoms): 1,493 to 2,544 s each on 16 vCPUs (AMD EPYC, Intel Xeon).", "HSE06 levels in VASP, 4 runs (97 to 100 atoms): 264 to 482 s each on 16 vCPUs (AMD EPYC, Intel Xeon).", "r²SCAN optical spectrum in VASP, 4 runs (97 to 100 atoms): 1,035 to 2,237 s each on 16 vCPUs (AMD EPYC, Intel Xeon)."]}